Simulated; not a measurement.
{"formula": "Ta5Ni4P4", "space_group": "I4/m", "property": "barrier to an atom's migration", "of": {"atom": "Ta", "mechanism": "interstitial", "path": "the easiest"}, "method": {"name": "a search for hops in the learned potential PET-MAD, which gave no path to be calculated in r²SCAN", "program": "UPET 0.3.1 and ASE 3.30", "known_error": "For self-interstitials in our tests, plain r²SCAN was within 0.06 eV of the measured barrier in four pure metals, and 0.8 eV above it in platinum."}, "notes": ["The search ran in the learned potential PET-MAD, in a supercell of 65 atoms that repeats every 9.9 Å, with the crystal's lattice held. The interstitial and its saddles were then relaxed again in a cell of 325 atoms (17.5 Å), whose energies are given.", "Within one search, any second potential only recalculates the energies, with no atom moved, and its figures aren't given here.", "The values leave out spin–orbit coupling."], "structure": {"cell": {"a": 9.891, "c": 3.502}, "sites": [["Ta", "2a", 0, 0, 0], ["Ta", "8h", 0.3052, 0.3685, 0], ["Ni", "8h", 0.1107, 0.5866, 0], ["P", "8h", 0.0549, 0.2596, 0]], "relaxed_in": "r²SCAN", "starting_structure": "a calculated one from the Materials Project"}, "values": {"barrier_eV": null}, "ground_state": {"method": "r²SCAN", "program": "dft", "energy_above_hull_meV_per_atom": 0, "magnetic_order": "none"}, "notes_on_the_results": {"notes": ["No barrier is given, since in the learned potential PET-MAD the extra Ta takes a site of Ni and pushes that atom out, which would then move on in its place.", "The interstitial can rest in several forms. Form A is at (0.07, 0.40, 0.50), with 3 P at 2.42 Å and 6 Ni at 2.53 to 2.61 Å (1 atom of Ni has moved 2.4 Å). Form B, which is 0.71 eV higher, is at (0.00, 0.50, 0.25), with 4 Ni at 2.22 Å and 4 P at 2.65 Å.", "Energies are counted from the interstitial's lowest form. The interstitial's lowest hops are one from form A to form B, of 1.47 Å, with its saddle at 1.25 eV; one from form A to form B, in which 2 atoms move together, by 4.21 and 2.93 Å, at 4.76 eV in the smaller cell; one from form A to form A, in which 2 atoms move together, by 2.96 and 2.86 Å, at 5.04 eV in the smaller cell. A saddle that is given only for the smaller cell couldn't be followed into the larger. Of 34 candidate hops, 5 were followed to a saddle, and 2 of those proved to be several hops in a row. The search dropped 2 of the 34 beforehand, for lying over about 5 eV halfway or for sliding to another resting place.", "As the potential relaxes them, without DFT, the hops that it followed to a saddle cross the crystal along c at 1.25 eV, which fails a check and may be far off. That figure doesn't count as a value. Every barrier, place, length and energy here, but the perfect crystal's, comes from structures that the learned potential relaxed and DFT didn't."]}, "run_times": {"this_property": ["The learned potential PET-MAD, relaxations and nudged elastic bands for an interstitial's hops, then single points of the smaller cell in PET-OMat (66 atoms, at least 5 paths, minima and saddles relaxed again with 326 atoms): 4.2 h on 16 vCPUs (AMD EPYC)."]}}